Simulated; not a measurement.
{"formula": "RbCO2N4", "space_group": "C2/c", "property": "band gap", "method": {"name": "HSE06, without phonons or spin–orbit coupling, but for the values that name the coupling", "program": "dft", "known_error": "In our tests on 150 semiconductors to which it gave 1 to 4 eV, HSE06 missed the measured gap by 0.3 eV on average, and was up to about 1 eV too narrow in ionic ones."}, "structure": {"cell": {"a": 9.128, "b": 11.574, "c": 9.222, "beta": 110.91}, "sites": [["Rb", "4e", 0, 0.043, 0.25], ["Rb", "4e", 0, 0.4545, 0.25], ["C", "8f", 0.0996, 0.233, 0.9559], ["O", "8f", 0.1415, 0.3823, 0.584], ["O", "8f", 0.1974, 0.2565, 0.3076], ["N", "8f", 0.0542, 0.1995, 0.5959], ["N", "8f", 0.1513, 0.3395, 0.9378], ["N", "8f", 0.1652, 0.2786, 0.624], ["N", "8f", 0.1976, 0.1437, 0.0178]], "relaxed_in": "r²SCAN", "starting_structure": "a measured one from the Crystallography Open Database"}, "values": {"band_gap_eV": 2.48, "gap_type": "direct", "valence_top_at": "Γ", "conduction_bottom_at": "Γ", "least_direct_gap_eV": 2.48, "band_gap_with_spin_orbit_eV": 2.48}, "ground_state": {"method": "r²SCAN", "program": "dft", "energy_above_hull_meV_per_atom": 682, "band_gap_eV": 1.61, "magnetic_order": "none"}, "notes_on_the_results": {"notes": ["Spin–orbit coupling doesn't change the gap in r²SCAN on this structure, and so is taken not to change HSE06's."]}, "run_times": {"this_property": ["HSE06 single point with band energies (32 atoms, 3×3×3 k-mesh, bands at 5 k-points): 55 s on 16 vCPUs (AMD EPYC).", "r²SCAN+SOC single point with band energies (32 atoms, 3×3×3 k-mesh, with a search for the band edges over many further k-points): 19 s on 16 vCPUs (AMD EPYC).", "Together these used 20 vCPU-minutes.", "Of these, the runs added for a study of the band edges with spin–orbit coupling (methods run: r²SCAN+SOC) used 5.1 vCPU-minutes.", "A calculation may also rest on runs that weren't added for it."]}}